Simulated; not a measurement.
{"formula": "YSc(AsO4)2", "space_group": "I-4m2", "property": "piezoelectric response", "method": {"name": "r²SCAN, from the Berry phases and stresses of strained cells, the Born charges and the vibrations at Γ, at 0 K", "program": "dft", "known_error": "In our tests of r²SCAN on three crystals like wurtzite, d₃₃ was 2 to 20% from the measured one, and a soft crystal's coefficients, or those whose electrons' and atoms' parts largely cancel, can be much further off."}, "notes": ["The coefficients are the independent ones of one domain, in Voigt's notation, with x along a and y in the plane of a and b. e is for a held strain, and d for a free crystal. Both change sign in the inverted crystal.", "The remaining notes are on the crystal's structure and ground state.", "The gap in r²SCAN is typically 20 to 30% too narrow, by our tests."], "structure": {"cell": {"a": 6.917, "c": 6.192}, "sites": [["Y", "2a", 0, 0, 0], ["Sc", "2c", 0, 0.5, 0.25], ["As", "2b", 0, 0, 0.5], ["As", "2d", 0, 0.5, 0.75], ["O", "8i", 0.1878, 0, 0.6749], ["O", "8i", 0.3205, 0, 0.0669]], "relaxed_in": "r²SCAN", "starting_structure": "a calculated one from the Alexandria database"}, "values": {"largest_longitudinal_e_C_per_m2": 0.21, "largest_longitudinal_d_pC_per_N": 1.4, "largest_shear_d_pC_per_N": 3.7, "size_of_hydrostatic_d_pC_per_N": 0.0, "largest_longitudinal_g_mV_m_per_N": 13.3, "largest_thickness_coupling_k2_percent": 0.2, "largest_shear_thickness_coupling_k2_percent": 1.0, "largest_clamped_film_e31f_C_per_m2": 0.33, "largest_harvesting_figure_GPa": 1.1, "e_C_per_m2": {"e15": 0.27, "e31": 0.0}, "d_pC_per_N": {"d15": 3.7, "d31": 0.0}, "elastic_constants_GPa": {"C11": 255, "C12": 49.2, "C13": 103, "C33": 344, "C44": 73.5, "C66": 26.3}}, "ground_state": {"method": "r²SCAN", "program": "dft", "energy_above_hull_meV_per_atom": 19, "magnetic_order": "none"}, "notes_on_the_results": {"notes": ["The longitudinal e is largest in size along (x, y, z) = (0.82, 0.00, 0.58), at +0.21 C/m². Of that, 0.00 comes from the electrons with the atoms held, and +0.21 from the atoms' shifts, to which the vibration at 775 cm⁻¹ (81% O and 19% As, by kinetic energy) gives +0.23.", "A plate's most nearly longitudinal thickness vibration has a coupling k² of up to 0.2%, with the plate's normal along (x, y, z) = (0.84, 0.00, 0.54). Along it, the static permittivity with the cell held is 11.9, and the stiffness against stretching is 261 GPa. A shear thickness vibration's k² is up to 1.0%, with the normal along a. Its motion is along (x, y, z) = (0.00, 0.00, 1.00), with an e of 0.27 C/m² in size and a stiffness at zero field of 73.5 GPa. The static permittivity along that normal is 11.1.", "In a film that its substrate holds in the plane, the transverse coefficient e₃₁,f, which is the charge on its faces for a stretch in the plane, is up to 0.33 C/m² in size, with the film's normal along (x, y, z) = (0.86, 0.00, 0.50). With that normal, e₃₁,f is −0.33 C/m² for a stretch along (x, y, z) = (−0.50, 0.00, 0.86), against −0.07 for one across that. Of the −0.33, 0.00 comes from the electrons with the atoms held, and −0.33 from the atoms' shifts, to which the vibration at 775 cm⁻¹ (81% O and 19% As, by kinetic energy) gives −0.36. The harvesting figure e₃₁,f²/ε is up to 1.1 GPa, with the normal along (x, y, z) = (0.87, 0.00, 0.49), where the film's relative permittivity is 11.8.", "In size, the largest longitudinal d is 1.4 pC/N, along (x, y, z) = (0.82, 0.00, 0.58). The largest voltage coefficient g of a plate with electrodes on its faces, which is d over the free crystal's permittivity, both along its normal, is 13.3 mV m/N, along (x, y, z) = (0.83, 0.00, 0.55). The largest shear coefficient of any cut is 3.7 pC/N in size, with the field along a, and the shear in a plane that contains the field. The crystal isn't polar, so an equal pressure on all sides gives no polarisation."]}, "run_times": {"this_property": ["r²SCAN DFPT Γ-point phonons, permittivity and Born charges with their ground state (12 atoms, 4×4×4 k-mesh, further k-points of its own for the field's response): 18 s on 16 vCPUs (AMD EPYC).", "r²SCAN single point with Berry-phase polarisation, 5 runs (12 atoms, 5×5×5 k-mesh): 11 to 30 s each on 4 vCPUs (Intel Xeon), summing to 1.8 min.", "Together these used 12 vCPU-minutes."]}}